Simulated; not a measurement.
{"formula": "CsHgAl2I8", "space_group": "P-3", "property": "effective masses", "method": {"name": "r²SCAN+rVV10 without spin–orbit coupling or phonons, as the bare bands' conductivity masses, averaged over each edge's carriers at 300 K", "program": "The DFT code and BoltzTraP2 26.3.1"}, "notes": ["A carrier's mass is the harmonic mean over directions.", "The distance to the next band is the least at one k-point, among the states within 0.1 eV of the edge.", "The moments are held in their order, which a real crystal may have lost at 300 K. Another order, even of nearly the same energy, can halve or double a heavy mass.", "The remaining notes are on the crystal's structure and ground state.", "r²SCAN+rVV10 can choose the wrong magnetic order, or give one to a crystal that really has none."], "caution": "Some of these results are doubtful; see the notes after them.", "values": {"electron_mass_mₑ": 3.3, "electron_masses_by_direction_mₑ": {"in the ab plane": 2.3, "along c": 21}, "electron_density_of_states_mass_mₑ": 3.5, "effective_density_of_conduction_states_at_300_K_per_cm3": 1.6e+20, "distance_to_the_next_conduction_band_of_its_spin_eV": 2.4, "hole_mass_mₑ": 3.2, "hole_masses_by_direction_mₑ": {"in the ab plane": 2.5, "along c": 7.4}, "hole_density_of_states_mass_mₑ": 6.3, "effective_density_of_valence_states_at_300_K_per_cm3": 4e+20, "distance_to_the_next_valence_band_of_its_spin_eV": 1.31}, "structure": {"cell": {"a": 7.37, "c": 10.712}, "sites": [["Cs", "1a", 0, 0, 0], ["Hg", "1b", 0, 0, 0.5], ["Al", "2d", "1/3", "2/3", 0.2412], ["I", "2d", "1/3", "2/3", 0.0041], ["I", "6g", -0.0038, 0.3471, 0.3164]], "relaxed_in": "r²SCAN+rVV10", "starting_structure": "a calculated one from the Alexandria database"}, "ground_state": {"method": "r²SCAN+rVV10", "program": "dft", "energy_above_hull_meV_per_atom": 64, "magnetic_order": "antiferromagnetic"}, "notes_on_the_results": {"notes": ["The gap of these bands, 0.29 eV, is well under HSE06's, 0.70, so their edges may be other states than the real ones, or have other shapes.", "The magnetic cell is twice as large as the crystal's primitive cell. That folds the bands, so the next band can be the same one, brought from another wavevector.", "The remaining notes are on the crystal's structure and ground state.", "The ground state's band edges weren't searched for again with spin–orbit coupling, so its gap with that may be too wide.", "In r²SCAN+rVV10, a gap as narrow as this crystal's is often half the real one, or less."], "on_the_method": {"known_error": "We have no test on magnets or on bands as narrow as its electrons' and holes', whose masses depend strongly on the functional, and whose real carriers often hop as small polarons."}}, "run_times": {"this_property": ["r²SCAN+rVV10 single point with band energies, 6 runs (24 atoms, 96 k-points, spin-polarised): from 50 s (bands at 2 k-points) to 8.5 min (bands at 241 k-points) on 16 vCPUs (Intel Xeon), summing to 26 min.", "BoltzTraP2, band interpolation and Boltzmann transport (24 atoms, 4 bands, 343 irreducible k-points): 3 s on 4 vCPUs (AMD EPYC).", "Together these used 6.9 vCPU-hours."]}}